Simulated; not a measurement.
{"formula": "NaPO3NH3", "space_group": "P6_3", "property": "point defect", "of": {"defect": "Cl on O's site"}, "method": {"name": "HSE06 supercell at one k-point, with the atoms held where r²SCAN left them after a search in PBEsol, and corrected for its size", "program": "VASP 6.6.1, with our DFT code for the band gap and the permittivities, and pydefect 0.10.1 for the correction"}, "notes": ["Charges from +1 to −1 were calculated, in a supercell of 108 atoms whose images lie 9.9 Å apart. There, at one mean-value k-point, away from Γ, VASP relaxed twelve defect structures with PBEsol, and then, with r²SCAN, the best at each charge that the defect held. A relaxation stops, often at its first step in the second functional, once it is predicted to gain under 4 meV more in the first or 8 meV in the second, and that gain is counted. One that runs out of steps may have up to 50 meV left. The size correction (after Kumagai and Oba) uses a static permittivity of 4.4 to 5.6 by axis.", "Only the nearest neighbours are listed, so longer bonds may be left out.", "The remaining notes are on the crystal's structure and ground state.", "The gap in r²SCAN is typically 20 to 30% too narrow, by our tests."], "caution": "Some of these results are doubtful; see the notes after them.", "values": {"host_band_gap_eV": 7.06, "stable_charges": [1, -1], "transition_levels": [{"charges": "+1/-1", "above_valence_band_eV": 4.63, "below_conduction_band_eV": 2.43}]}, "structure": {"cell": {"a": 5.743, "c": 5.995}, "sites": [["Na", "2a", 0, 0, 0], ["P", "2b", "1/3", "2/3", 0.1901], ["O", "6c", 0.1495, 0.3739, 0.2485], ["N", "2b", "1/3", "2/3", 0.8923], ["H", "6c", 0.1549, 0.6473, 0.8314]], "relaxed_in": "r²SCAN", "starting_structure": "a calculated one from the Materials Project"}, "ground_state": {"method": "r²SCAN", "program": "our DFT code", "energy_above_hull_meV_per_atom": 0, "magnetic_order": "none"}, "notes_on_the_results": {"notes": ["VASP then ran HSE06 on three of the defect's structures and on the perfect cell, with the atoms held. Those are the states that were stable in r²SCAN or might become so, and the hybrid hasn't tested any other charge. The valence-band top is the perfect cell's highest level, moved by r²SCAN's step from its k-point to the true top, and the gap of 7.1 eV is HSE06's by our DFT code.", "As the Fermi level rises through the gap, the defect's charge goes from +1 to −1. (+1/−1) lies 4.63 eV above the valence-band top and 2.43 eV below the conduction-band bottom. It takes more than one electron at once (negative U), and there the charge 0 lies 0.39 eV higher.", "Counting from the valence-band top, the study from r²SCAN's energies, in the same gap, has (+1/−1) at 4.54 eV.", "At a charge of +1, it has 1 P at 2.03 Å, 1 H at 2.09 Å and 2 Na at 2.63 Å, where O had 1 P at 1.51 Å, 1 H at 1.76 Å and 2 Na at 2.40 Å. At a charge of −1, it has 1 H at 1.84 Å and 2 Na at 2.48 to 2.52 Å, where O had 1 P at 1.51 Å, 1 H at 1.76 Å and 2 Na at 2.40 Å (of which 1 P is now 3.17 Å away), and one P atom has moved 1.4 Å away from the defect's site.", "At a charge of +1, HSE06 leaves a force of 0.8 eV/Å, net of any in the perfect cell, on an atom, so that state might gain up to some tenths of an eV by relaxing.", "HSE06 often makes so wide a gap too narrow, by a few tenths of an eV or, in the widest, by over 2 eV, so levels may lie further from one edge or both than is given, and one just inside the true gap may be missed."], "on_the_method": {"known_error": "Twenty donors' levels were 0.13 eV from measured ones on average, but the eight deeper than 0.1 eV were 0.3 off and the worst 1.2."}}, "run_times": {"this_property": ["Our DFT code, r²SCAN single point (18 atoms, 4×4×4 k-mesh): 7 s on 4 vCPUs (AMD EPYC).", "Our DFT code, HSE06 single point (18 atoms, 4×4×4 k-mesh): 22 s on 16 vCPUs (AMD EPYC).", "Our DFT code, r²SCAN single point with band energies (18 atoms, 5×5×5 k-mesh, bands at 4 k-points): 12 s on 4 vCPUs (AMD EPYC).", "Our DFT code, r²SCAN DFPT Γ-point phonons, permittivity and Born charges with their ground state (18 atoms, 4×4×4 k-mesh, further k-points of its own for the field's response): 21 s on 16 vCPUs (AMD EPYC).", "pydefect, finite-size charge corrections, 13 runs: 2 to 4 s each on 4 vCPUs (AMD EPYC), summing to 38 s.", "Its runs, timed or not, include those on the perfect crystal, and the semilocal search for the defect's structures."]}}